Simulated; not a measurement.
{"property": "how strain changes a hop's barrier", "host": "4H-SiC", "formula": "SiC", "defect": "S on a site of Si paired with a vacancy of Si", "symbol": "S_Si–v_Si", "method": "Plane-wave PAW DFT, in a supercell of 160 sites with one k-point away from Γ, Gaussian smearing of 0.01 eV and no symmetry, at 0 K and without vibrations, dispersion or spin–orbit coupling. The starts are the lowest form and the highest saddle of the lowest path for long-range travel that a search with elastic bands had found in r²SCAN, without strain and with an older build. That path keeps the vacancy within 4.4 Å of the guest. r²SCAN relaxed the atoms to 0.005 eV/Å without strain, and to 0.01 at each strain of the series. The saddle, to twice those forces, came from a minimum-mode search that tested its curvature and order once but not its ends, and was mostly followed by relaxations across that mode and our own Newton steps along it. HSE06 and PBEsol each moved the atoms again, without strain. Each method has its own lattice and elastic constants, and its cutoff's middle is 450 eV in r²SCAN, 390 eV in HSE06 and 390 eV in PBEsol. Each relaxed cell was searched for lower electronic states. A strained one starts from the unstrained structure and magnetic order, so another form may come lower under strain. Dipoles come from the stress less the perfect supercell's, averaged over the defect's own symmetry. Charged formation energies have Kumagai and Oba's correction, with r²SCAN's static permittivity and its slope in the strain. Their dipoles take the band edge's own slope, in place of the program's estimated offset. A barrier is a plain difference of energies.", "known_error": "This kind missed its check against measurements. The main methods missed five measured migration volumes, all small, by 93% of their mean size on average. Only one was in a host with a gap, germanium, where r²SCAN has the right sign but over twice the size. No saddle's anisotropy was checked. A migration volume can depend on the supercell's size, mostly in oxides and Ge. In r²SCAN a larger supercell changed 13 of 77 migration volumes by over 10% and 0.5 Å³, with a median of 19% among those. Ten of them were among the 32 in oxides, and two among the five in Ge.", "definitions": "Strain and stress are positive in tension. The conventional cell's a lies along x and its b in the plane of x and y, and tensors are listed as xx, yy, zz, yz, xz and xy. The elastic dipole is minus the formation energy's slope in the strain, with the atoms' chemical potentials fixed. The relaxation volume is that energy's slope in the pressure, where 1 Å³ is 6.24 meV/GPa. It's the crystal's change of volume at a fixed number of sites. An atom's listed neighbours are only its nearest, and may leave out bonds that are over about a tenth longer. So these volumes and the series leave out the new site that a vacancy's atom may take elsewhere, which its formation volume and enthalpy would include. A charged defect's values depend on where its electrons go, and have the Fermi level tied to the valence band's top unless they name the conduction band. Where a strain splits either edge, dipoles and slopes take its mean. The barrier is the saddle's energy over the lowest form's, which needn't lie beside it, and leaves out the defect's formation. The migration dipole is the saddle's less the mean over the lowest form's orientations, and a positive migration volume means that pressure raises the barrier. Under biaxial strain the crystal is a film on the named plane with a free face, and under uniaxial stress a bar along the named direction with free sides, both by linear elasticity. Slopes are for the printed orientation under each equivalent plane or direction. The series takes at each sign the one that lowers the energy most, as if the defect could turn, and does so for the form and the saddle separately, so it gives the easiest copy of this hop, which needn't be enough for long-range travel. The barrier's slopes hold only while a strain splits the lowest form's orientations by less than kT.", "notes": ["Another path's top lay within 0.15 eV of this saddle, and could come lower under strain.", "This charge needn't be the stable one at a given Fermi level.", "Without strain, one such path runs only within one plane, or any equivalent one, and the search found none as low that spreads further."], "host_crystal": {"space_group": "P6_3mc", "a_b_c_Å": {"r²SCAN": [3.078, 3.078, 10.077], "HSE06": [3.073, 3.073, 10.056], "PBEsol": [3.078, 3.078, 10.075]}, "volume_per_atom_Å3": {"r²SCAN": 10.33, "HSE06": 10.28, "PBEsol": 10.33}, "bulk_modulus_GPa": {"r²SCAN": 227, "HSE06": 233, "PBEsol": 222}, "elastic_constants_in_r²SCAN_GPa": {"C11": 524, "C12": 108, "C13": 51, "C33": 573, "C44": 172, "C66": 208}, "band_gap_eV": {"r²SCAN": 2.61, "HSE06": 3.15, "PBEsol": 2.12}, "gap_under_pressure_meV_per_GPa": {"r²SCAN": 2.2, "HSE06": 2.4, "PBEsol": 1.1}}, "lowest_form": {"charge": -2, "net_spin_μB": 0, "structure_in_r²SCAN": {"point_group_within_0.1_Å": "1", "in_words": "One S has 1 C at 2.00 Å and 2 Si at 2.18 to 2.19 Å, and lies 0.28 Å from a site of C, which in the perfect crystal has 4 neighbours at a mean 1.89 Å. One C has 3 C at 1.62 to 1.64 Å, and lies 0.21 Å from a site of Si, which in the perfect crystal has 4 neighbours at a mean 1.89 Å. A site of Si, which in the perfect crystal has 4 neighbours at a mean 1.89 Å, is empty, with 1 S at 1.69 Å and 3 C at 2.04 to 2.08 Å from its middle.", "nearest_atoms_Å": ["C 1.67 -0.29 0.21", "S -0.09 0.48 -0.34", "C 2.90 0.58 -0.40", "C 1.54 -1.79 -0.40", "C 1.54 -0.21 1.84", "C -3.23 0.78 -0.56", "C -1.56 -0.18 2.21", "C -1.58 -2.14 -0.57", "Si -0.05 2.59 0.19", "Si -0.06 0.67 -2.52"]}, "Bader_charges_and_volumes_in_r²SCAN": "S -1.00 e and 19.6 Å³; C +0.01 e and 7.2 Å³; the perfect host's C -2.89 e and 16.4 Å³; the perfect host's Si +2.89 e and 4.2 Å³", "elastic_dipole_eV": {"r²SCAN": [-4.5, -4.1, 4.4, 0.2, 2.8, -3.8], "HSE06": [-4.6, -4.5, 3.7, 0.3, 2.6, -3.6], "PBEsol": [-6.6, -5.8, 2.8, 0.0, 2.6, -3.6]}, "relaxation_volume_Å3": {"r²SCAN": -0.9, "HSE06": -1.2, "PBEsol": -2.3}, "relaxation_volume_with_the_Fermi_level_at_the_conduction_band_Å3": {"r²SCAN": -1.7, "HSE06": -2.0, "PBEsol": -2.6}}, "saddle": {"charge": -2, "net_spin_μB": 0, "structure_in_r²SCAN": {"point_group_within_0.1_Å": "1", "in_words": "One S has 4 C at 1.71 to 1.86 Å, and lies on a site of Si, which in the perfect crystal has 4 neighbours at a mean 1.89 Å. One Si lies between the sites, with 1 C at 1.71 Å and 1 Si at 2.43 Å. A site of Si, which in the perfect crystal has 4 neighbours at a mean 1.89 Å, is empty, with 4 C at 1.93 to 2.06 Å from its middle. A site of Si, which in the perfect crystal has 4 neighbours at a mean 1.89 Å, is empty, with 4 C at 1.93 to 2.02 Å from its middle.", "nearest_atoms_Å": ["Si 0.46 -0.34 0.15", "S -1.76 0.43 -0.91", "C -1.68 0.41 0.79", "C 1.58 0.48 1.15", "C -0.32 1.19 -1.43", "C -3.22 1.25 -1.53", "C -1.72 -1.32 -1.52", "C -0.09 -2.26 0.87", "C 1.32 -1.45 -1.42", "C -0.14 -0.50 3.66", "C 3.10 1.37 -1.56", "Si -0.14 -2.43 -0.94"]}, "Bader_charges_and_volumes_in_r²SCAN": "S +0.49 e and 10.4 Å³; Si +2.53 e and 5.8 Å³", "elastic_dipole_eV": {"r²SCAN": [3.0, -5.8, 3.4, 4.2, 8.9, 5.1], "HSE06": [2.7, -6.6, 2.6, 4.3, 9.0, 5.4], "PBEsol": [1.2, -6.6, 2.1, 4.1, 8.3, 4.7]}, "relaxation_volume_Å3": {"r²SCAN": 0.2, "HSE06": -0.3, "PBEsol": -0.8}, "relaxation_volume_with_the_Fermi_level_at_the_conduction_band_Å3": {"r²SCAN": -0.6, "HSE06": -1.0, "PBEsol": -1.2}}, "hop": {"largest_moves_between_its_ends": "Si by (1.5, 0.8, -2.4) Å", "barrier_eV": {"r²SCAN": 4.54, "HSE06": 4.66, "PBEsol": 4.42}, "migration_dipole_eV": {"r²SCAN": [7.3, -1.5, -1.1, 4.2, 8.9, 5.1], "HSE06": [7.3, -2.0, -1.2, 4.3, 9.0, 5.4], "PBEsol": [7.4, -0.4, -0.7, 4.1, 8.3, 4.7]}, "migration_volume_Å3": {"r²SCAN": 1.1, "HSE06": 0.9, "PBEsol": 1.5}, "slopes_of_the_barrier": {"meV_per_%_of_biaxial_strain": {"(0 0 1)": {"r²SCAN": -60, "HSE06": -55, "PBEsol": -72}}, "meV_per_%_of_strain_under_uniaxial_stress": {"[1 0 0]": {"r²SCAN": -77, "HSE06": -78, "PBEsol": -76}, "[1 1 0]": {"r²SCAN": -51, "HSE06": -50, "PBEsol": -54}, "[0 1 0]": {"r²SCAN": 56, "HSE06": 63, "PBEsol": 46}}}, "classical_rates_with_an_assumed_prefactor_of_1e13_per_s": {"at_400_°C": {"log10_of_hops_per_s": {"r²SCAN": -21.0, "HSE06": -21.9, "PBEsol": -20.1}, "factor_at_1_GPa_of_pressure": {"r²SCAN": 0.89, "HSE06": 0.91, "PBEsol": 0.85}, "range_of_the_methods_in_decades": 1.8}, "at_1000_°C": {"log10_of_hops_per_s": {"r²SCAN": -5.0, "HSE06": -5.4, "PBEsol": -4.5}, "factor_at_1_GPa_of_pressure": {"r²SCAN": 0.94, "HSE06": 0.95, "PBEsol": 0.92}, "range_of_the_methods_in_decades": 0.9}}}, "agreement_of_the_methods": "Each of the defect's volumes and slopes has 3 methods. Of the 9 that aren't close to zero, they differ on the sign of 1 (the volume of the saddle), and their range is a median 37% of the largest size.", "series_in_r²SCAN": {"hydrostatic_pressure": {"volume_change_%": [-1.5, 0.0, 1.5], "pressure_GPa": [3.51, 0.0, -3.3], "lowest_form": {"mean_distance_from_S_to_its_1_nearest_C_Å": [1.987, 1.995, 2.003], "mean_distance_from_an_empty_site_of_Si_to_its_neighbours_less_any_that_has_left_its_site_Å": [1.947, 1.972, 1.997]}, "saddle": {"mean_distance_from_S_to_its_4_nearest_C_Å": [1.754, 1.763, 1.772], "mean_distance_from_an_empty_site_of_Si_to_its_neighbours_less_any_that_has_left_its_site_Å": [1.98, 1.998, 2.016]}, "barrier_eV": [4.566, 4.543, 4.518]}, "biaxial_strain_on_(0 0 1)": {"strain_%": [-2.0, -1.0, 0.0, 1.0, 2.0], "stress_GPa": [-13.58, -6.51, 0.0, 5.98, 11.45], "volume_change_per_unit_strain": 1.82, "lowest_form": {"mean_distance_from_S_to_its_1_nearest_C_Å": [1.967, 1.98, 1.995, 2.011, 2.03], "mean_distance_from_an_empty_site_of_Si_to_its_neighbours_less_any_that_has_left_its_site_Å": [1.906, 1.939, 1.972, 2.006, 2.041]}, "saddle": {"mean_distance_from_S_to_its_4_nearest_C_Å": [1.74, 1.751, 1.763, 1.776, 1.789], "mean_distance_from_an_empty_site_of_Si_to_its_neighbours_less_any_that_has_left_its_site_Å": [1.953, 1.974, 1.998, 2.021, 2.045]}, "barrier_eV": [4.657, 4.601, 4.543, 4.482, 4.42]}, "uniaxial_stress_along_[1 0 0]_unless_another_is_named": {"strain_%": [-1.0, 0.0, 1.0], "stress_GPa": [-5.12, 0.0, 4.86], "volume_change_per_unit_strain": 0.73, "lowest_form": {"direction": ["[1 1 0]", null, "[0 1 0]"], "mean_distance_from_S_to_its_1_nearest_C_Å": [2.002, 1.995, 2.015], "mean_distance_from_an_empty_site_of_Si_to_its_neighbours_less_any_that_has_left_its_site_Å": [1.96, 1.972, 1.983]}, "saddle": {"direction": ["[0 1 0]", null, "[1 0 0]"], "mean_distance_from_S_to_its_4_nearest_C_Å": [1.757, 1.763, 1.766], "mean_distance_from_an_empty_site_of_Si_to_its_neighbours_less_any_that_has_left_its_site_Å": [1.988, 1.998, 2.008]}, "barrier_eV": [4.524, 4.543, 4.505]}}, "run_times": ["r²SCAN relaxation and search for lower states of the perfect supercell, in the DFT code (160 atoms): 68 s on 8 vCPUs (AMD EPYC).", "r²SCAN relaxation and search for lower states, in the DFT code (159 atoms): 134 s on 8 vCPUs (Intel Xeon).", "r²SCAN relaxations and searches for lower states under strain of the perfect supercell, in the DFT code, 5 runs (160 atoms): 83 to 167 s each on 8 vCPUs (AMD EPYC).", "r²SCAN relaxations and searches for lower states under strain, in the DFT code (159 atoms): 679 s on 8 vCPUs (Intel Xeon).", "r²SCAN saddle search and search for lower states, in the DFT code (159 atoms): 1,273 s on 8 vCPUs (Intel Xeon).", "r²SCAN saddle searches and searches for lower states under strain, in the DFT code (159 atoms): 1,129 s on 8 vCPUs (Intel Xeon).", "HSE06 relaxation and search for lower states of the perfect supercell, in the DFT code (160 atoms): 23 s on one H100.", "HSE06 relaxation and search for lower states, in the DFT code (159 atoms): 543 s on 8 vCPUs (AMD EPYC).", "HSE06 saddle search and search for lower states, in the DFT code (159 atoms): 588 s on 8 vCPUs (AMD EPYC).", "PBEsol relaxation and search for lower states of the perfect supercell, in the DFT code (160 atoms): 33 s on 8 vCPUs (AMD EPYC).", "PBEsol relaxation and search for lower states, in the DFT code (159 atoms): 60 s on 8 vCPUs (Intel Xeon).", "PBEsol saddle search and search for lower states, in the DFT code (159 atoms): 53 s on 8 vCPUs (AMD EPYC)."]}